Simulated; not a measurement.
{"material": "amorphous Ti₀.₉Al₀.₁O₁.₁₉N₀.₅₁ on GaN", "family": "amorphous insulators on GaN and silicon carbide", "design": {"channel": "GaN", "host": "Ti", "guest": "Al", "share": 0.1, "nitrogen": 0.3}, "what": "one periodic stack of amorphous Ti₀.₉Al₀.₁O₁.₁₉N₀.₅₁ and GaN(0001), with two interfaces", "formula": "Al4Ga120Ti39H18N144O57", "method": "Quenched from the melt with the learned potential PET-MAD, and partly relaxed in r²SCAN with the channel's inner planes held. The barriers use this stack's line-up, HSE06 edges for the channel, and dielectric-dependent PBE0 edges for the vibrating glass. The channel is two mirrored halves, whose backs are capped with hydrogen and face each other across a gap.", "check_against_measurements": {"summary": "Barriers for holes were compared with 18 photoemission values from three groups, mostly of simple oxides on GaN. A change of insulator within one group's values was 0.63 eV off, against 1.03 eV for predicting no change, but among the metal oxides alone it was hardly better than predicting no change. Barriers for electrons failed the same check (1.6 eV off, no better than no change), and oxynitrides, the interface's own dipole and the other properties are unchecked.", "properties": {"barrier for holes": {"bar": "missed, with an error in a change of 0.63 eV, where 0.5 was allowed and predicting no change gives 1.03", "least_change_taken_as_resolved": "0.65 eV"}}, "failed": {"barrier for electrons": "an error in a change of 1.63 eV, against a bar of 0.50 and 1.60 for predicting no change"}}, "known_limit": "Against 12 measured cases on GaN and SiC, ten of this method's conduction edges were within about 0.8 eV, as often high as low. MgO's was about 3 eV too low, and that of an oxide of Al and Ti 1.5 eV too high. So a change in the barrier for electrons between insulators was no better than predicting none.", "caveats": ["By our own rule, a cell is partly crystallised if its cations' strongest Bragg peak is over half a perfect crystal's. Glassy ones have 0.15 to 0.4 of it, and some lie between.", "The hybrid's gaps of these glasses can miss those of real films by about 2 eV either way. Silica's is 9.9 eV against a measured 8.9 (Afanas'ev and Stesmans, 2000), and MgO's barriers on GaN are 2.3 eV for holes and 0.1 for electrons, against a measured 1.2 and 2.8 (Supardan and colleagues, 2019)."], "why_null": "On GaN, this method put the conduction edge about 3 eV too low for MgO, and 1.5 eV too high for an oxide of Al and Ti, so it gives no barrier for electrons for insulators like those.", "against_photoemission": "This very pair wasn't compared. In the check's TiO₂ on GaN, the insulator's conduction edge over the channel's valence edge is 0.53 eV above one group's measured value, and the barrier for holes is 0.34 eV above one group's measured value. Nitrogen moves the valence edge, and this design may miss by another amount.", "quench_ps": 13.8, "partly_crystallised": false, "strongest_bragg_peak_of_the_cations": 0.409, "barriers_ev": {"electrons": null, "holes": -0.036}, "r2scan_gap_at_one_k_point_ev": 1.831, "largest_force_left_ev_angstrom": 0.096, "structure_from_learned_potential": {"lattice_angstrom": [[9.567, 5.524, 0.0], [-9.567, 5.524, 0.0], [0.0, 0.0, 45.452]], "sites_fractional": [["Ga", 0.0051, 0.5025, 0.6174], ["Ga", 0.1706, 0.8329, 0.6178], ["Ga", 0.0063, 0.0004, 0.6184], ["Ga", 0.1651, 0.3324, 0.6156], ["Ga", 0.3345, 0.6666, 0.6149], ["Ga", 0.3352, 0.1642, 0.6177], ["Ga", 0.4962, 0.4937, 0.6159], ["Ga", 0.6694, 0.8286, 0.6198], ["Ga", 0.5023, 0.0002, 0.6157], ["Ga", 0.6671, 0.3314, 0.6147], ["Ga", 0.8375, 0.6655, 0.6198], ["Ga", 0.8356, 0.1716, 0.6157], ["N", 0.1692, 0.6693, 0.6021], ["N", 0.3337, 0.9983, 0.6026], ["N", 0.169, 0.1656, 0.6037], ["N", 0.3319, 0.4991, 0.6022], ["N", 0.5068, 0.8331, 0.6037], ["N", 0.4978, 0.3295, 0.602], ["N", 0.6684, 0.6624, 0.6047], ["N", 0.8366, 0.9996, 0.6058], ["N", 0.667, 0.1644, 0.6015], ["N", 0.8361, 0.5005, 0.604], ["N", 0.0032, 0.8337, 0.604], ["N", 0.0014, 0.3367, 0.6018], ["Ga", 0.1666, 0.6672, 0.5597], ["Ga", 0.3329, 0.9997, 0.56], ["Ga", 0.1671, 0.1661, 0.5603], ["Ga", 0.333, 0.4997, 0.5596], ["Ga", 0.5016, 0.8336, 0.5603], ["Ga", 0.4991, 0.3323, 0.5596], ["Ga", 0.6674, 0.6662, 0.561], ["Ga", 0.8337, 0.9996, 0.5611], ["Ga", 0.6665, 0.1662, 0.5593], ["Ga", 0.8343, 0.5008, 0.5605], ["Ga", 0.0006, 0.8333, 0.5607], ["Ga", 0.0002, 0.3345, 0.5595], ["N", 0.0, 0.5, 0.5461], ["N", 0.1667, 0.8333, 0.5461], ["N", 0.0, 0.0, 0.5461], ["N", 0.1667, 0.3333, 0.5461], ["N", 0.3333, 0.6667, 0.5461], ["N", 0.3333, 0.1667, 0.5461], ["N", 0.5, 0.5, 0.5461], ["N", 0.6667, 0.8333, 0.5461], ["N", 0.5, 0.0, 0.5461], ["N", 0.6667, 0.3333, 0.5461], ["N", 0.8333, 0.6667, 0.5461], ["N", 0.8333, 0.1667, 0.5461], ["Ga", 0.0, 0.5, 0.503], ["Ga", 0.1667, 0.8333, 0.503], ["Ga", 0.0, 0.0, 0.503], ["Ga", 0.1667, 0.3333, 0.503], ["Ga", 0.3333, 0.6667, 0.503], ["Ga", 0.3333, 0.1667, 0.503], ["Ga", 0.5, 0.5, 0.503], ["Ga", 0.6667, 0.8333, 0.503], ["Ga", 0.5, 0.0, 0.503], ["Ga", 0.6667, 0.3333, 0.503], ["Ga", 0.8333, 0.6667, 0.503], ["Ga", 0.8333, 0.1667, 0.503], ["N", 0.1667, 0.6667, 0.4889], ["N", 0.3333, 1.0, 0.4889], ["N", 0.1667, 0.1667, 0.4889], ["N", 0.3333, 0.5, 0.4889], ["N", 0.5, 0.8333, 0.4889], ["N", 0.5, 0.3333, 0.4889], ["N", 0.6667, 0.6667, 0.4889], ["N", 0.8333, 1.0, 0.4889], ["N", 0.6667, 0.1667, 0.4889], ["N", 0.8333, 0.5, 0.4889], ["N", 0.0, 0.8333, 0.4889], ["N", 1.0, 0.3333, 0.4889], ["Ga", 0.1667, 0.6667, 0.4459], ["Ga", 0.3333, 1.0, 0.4459], ["Ga", 0.1667, 0.1667, 0.4459], ["Ga", 0.3333, 0.5, 0.4459], ["Ga", 0.5, 0.8333, 0.4459], ["Ga", 0.5, 0.3333, 0.4459], ["Ga", 0.6667, 0.6667, 0.4459], ["Ga", 0.8333, 1.0, 0.4459], ["Ga", 0.6667, 0.1667, 0.4459], ["Ga", 0.8333, 0.5, 0.4459], ["Ga", 0.0, 0.8333, 0.4459], ["Ga", 1.0, 0.3333, 0.4459], ["N", 0.0, 0.5, 0.4318], ["N", 0.1667, 0.8333, 0.4318], ["N", 0.0, 0.0, 0.4318], ["N", 0.1667, 0.3333, 0.4318], ["N", 0.3333, 0.6667, 0.4318], ["N", 0.3333, 0.1667, 0.4318], ["N", 0.5, 0.5, 0.4318], ["N", 0.6667, 0.8333, 0.4318], ["N", 0.5, 0.0, 0.4318], ["N", 0.6667, 0.3333, 0.4318], ["N", 0.8333, 0.6667, 0.4318], ["N", 0.8333, 0.1667, 0.4318], ["Ga", 0.0, 0.5, 0.3887], ["Ga", 0.1667, 0.8333, 0.3887], ["Ga", 0.0, 0.0, 0.3887], ["Ga", 0.1667, 0.3333, 0.3887], ["Ga", 0.3333, 0.6667, 0.3887], ["Ga", 0.3333, 0.1667, 0.3887], ["Ga", 0.5, 0.5, 0.3887], ["Ga", 0.6667, 0.8333, 0.3887], ["Ga", 0.5, 0.0, 0.3887], ["Ga", 0.6667, 0.3333, 0.3887], ["Ga", 0.8333, 0.6667, 0.3887], ["Ga", 0.8333, 0.1667, 0.3887], ["N", 0.1667, 0.6667, 0.3747], ["N", 0.3333, 1.0, 0.3747], ["N", 0.1667, 0.1667, 0.3747], ["N", 0.3333, 0.5, 0.3747], ["N", 0.5, 0.8333, 0.3747], ["N", 0.5, 0.3333, 0.3747], ["N", 0.6667, 0.6667, 0.3747], ["N", 0.8333, 1.0, 0.3747], ["N", 0.6667, 0.1667, 0.3747], ["N", 0.8333, 0.5, 0.3747], ["N", 0.0, 0.8333, 0.3747], ["N", 1.0, 0.3333, 0.3747], ["H", 0.3333, 1.0, 0.3522], ["H", 0.1667, 0.1667, 0.3522], ["H", 0.3333, 0.5, 0.3522], ["H", 0.5, 0.8333, 0.3522], ["H", 0.6667, 0.6667, 0.3522], ["H", 0.6667, 0.1667, 0.3522], ["H", 0.8333, 0.5, 0.3522], ["H", 0.0, 0.8333, 0.3522], ["H", 1.0, 0.3333, 0.3522], ["Ga", 0.9936, 0.5009, 0.9996], ["Ga", 0.1597, 0.8346, 0.0003], ["Ga", 0.9982, 0.0041, 0.9994], ["Ga", 0.1626, 0.3345, 0.9989], ["Ga", 0.3279, 0.6675, 0.0017], ["Ga", 0.3302, 0.1681, 0.9984], ["Ga", 0.4956, 0.5014, 0.0016], ["Ga", 0.6682, 0.8384, 0.9997], ["Ga", 0.4958, 0.0028, 0.9989], ["Ga", 0.6626, 0.3353, 0.0018], ["Ga", 0.8297, 0.6688, 0.0], ["Ga", 0.8323, 0.1686, 0.9991], ["N", 0.1605, 0.6679, 0.0142], ["N", 0.3288, 0.0007, 0.0135], ["N", 0.1658, 0.17, 0.0138], ["N", 0.3288, 0.5009, 0.0145], ["N", 0.4978, 0.8357, 0.0128], ["N", 0.4949, 0.3338, 0.0146], ["N", 0.6625, 0.6686, 0.0138], ["N", 0.8331, 0.0042, 0.0147], ["N", 0.664, 0.1675, 0.0138], ["N", 0.8299, 0.5019, 0.0148], ["N", 0.9956, 0.8363, 0.0145], ["N", 0.9975, 0.3366, 0.0138], ["Ga", 0.1652, 0.6667, 0.0572], ["Ga", 0.3329, 0.0004, 0.0566], ["Ga", 0.1667, 0.1671, 0.0566], ["Ga", 0.3322, 0.4994, 0.0573], ["Ga", 0.5003, 0.8342, 0.0566], ["Ga", 0.4989, 0.3328, 0.0573], ["Ga", 0.6666, 0.6672, 0.057], ["Ga", 0.834, 0.0009, 0.057], ["Ga", 0.6668, 0.1665, 0.0568], ["Ga", 0.8335, 0.5005, 0.0573], ["Ga", 0.9996, 0.834, 0.0571], ["Ga", 0.9998, 0.3336, 0.0567], ["N", 0.0, 0.5, 0.0712], ["N", 0.1667, 0.8333, 0.0712], ["N", 0.0, 0.0, 0.0712], ["N", 0.1667, 0.3333, 0.0712], ["N", 0.3333, 0.6667, 0.0712], ["N", 0.3333, 0.1667, 0.0712], ["N", 0.5, 0.5, 0.0712], ["N", 0.6667, 0.8333, 0.0712], ["N", 0.5, 0.0, 0.0712], ["N", 0.6667, 0.3333, 0.0712], ["N", 0.8333, 0.6667, 0.0712], ["N", 0.8333, 0.1667, 0.0712], ["Ga", 0.0, 0.5, 0.1143], ["Ga", 0.1667, 0.8333, 0.1143], ["Ga", 0.0, 0.0, 0.1143], ["Ga", 0.1667, 0.3333, 0.1143], ["Ga", 0.3333, 0.6667, 0.1143], ["Ga", 0.3333, 0.1667, 0.1143], ["Ga", 0.5, 0.5, 0.1143], ["Ga", 0.6667, 0.8333, 0.1143], ["Ga", 0.5, 0.0, 0.1143], ["Ga", 0.6667, 0.3333, 0.1143], ["Ga", 0.8333, 0.6667, 0.1143], ["Ga", 0.8333, 0.1667, 0.1143], ["N", 0.1667, 0.6667, 0.1284], ["N", 0.3333, 1.0, 0.1284], ["N", 0.1667, 0.1667, 0.1284], ["N", 0.3333, 0.5, 0.1284], ["N", 0.5, 0.8333, 0.1284], ["N", 0.5, 0.3333, 0.1284], ["N", 0.6667, 0.6667, 0.1284], ["N", 0.8333, 1.0, 0.1284], ["N", 0.6667, 0.1667, 0.1284], ["N", 0.8333, 0.5, 0.1284], ["N", 0.0, 0.8333, 0.1284], ["N", 1.0, 0.3333, 0.1284], ["Ga", 0.1667, 0.6667, 0.1714], ["Ga", 0.3333, 1.0, 0.1714], ["Ga", 0.1667, 0.1667, 0.1714], ["Ga", 0.3333, 0.5, 0.1714], ["Ga", 0.5, 0.8333, 0.1714], ["Ga", 0.5, 0.3333, 0.1714], ["Ga", 0.6667, 0.6667, 0.1714], ["Ga", 0.8333, 1.0, 0.1714], ["Ga", 0.6667, 0.1667, 0.1714], ["Ga", 0.8333, 0.5, 0.1714], ["Ga", 0.0, 0.8333, 0.1714], ["Ga", 1.0, 0.3333, 0.1714], ["N", 0.0, 0.5, 0.1855], ["N", 0.1667, 0.8333, 0.1855], ["N", 0.0, 0.0, 0.1855], ["N", 0.1667, 0.3333, 0.1855], ["N", 0.3333, 0.6667, 0.1855], ["N", 0.3333, 0.1667, 0.1855], ["N", 0.5, 0.5, 0.1855], ["N", 0.6667, 0.8333, 0.1855], ["N", 0.5, 0.0, 0.1855], ["N", 0.6667, 0.3333, 0.1855], ["N", 0.8333, 0.6667, 0.1855], ["N", 0.8333, 0.1667, 0.1855], ["Ga", 0.0, 0.5, 0.2286], ["Ga", 0.1667, 0.8333, 0.2286], ["Ga", 0.0, 0.0, 0.2286], ["Ga", 0.1667, 0.3333, 0.2286], ["Ga", 0.3333, 0.6667, 0.2286], ["Ga", 0.3333, 0.1667, 0.2286], ["Ga", 0.5, 0.5, 0.2286], ["Ga", 0.6667, 0.8333, 0.2286], ["Ga", 0.5, 0.0, 0.2286], ["Ga", 0.6667, 0.3333, 0.2286], ["Ga", 0.8333, 0.6667, 0.2286], ["Ga", 0.8333, 0.1667, 0.2286], ["N", 0.1667, 0.6667, 0.2426], ["N", 0.3333, 1.0, 0.2426], ["N", 0.1667, 0.1667, 0.2426], ["N", 0.3333, 0.5, 0.2426], ["N", 0.5, 0.8333, 0.2426], ["N", 0.5, 0.3333, 0.2426], ["N", 0.6667, 0.6667, 0.2426], ["N", 0.8333, 1.0, 0.2426], ["N", 0.6667, 0.1667, 0.2426], ["N", 0.8333, 0.5, 0.2426], ["N", 0.0, 0.8333, 0.2426], ["N", 1.0, 0.3333, 0.2426], ["H", 0.3333, 1.0, 0.2651], ["H", 0.1667, 0.1667, 0.2651], ["H", 0.3333, 0.5, 0.2651], ["H", 0.5, 0.8333, 0.2651], ["H", 0.6667, 0.6667, 0.2651], ["H", 0.6667, 0.1667, 0.2651], ["H", 0.8333, 0.5, 0.2651], ["H", 0.0, 0.8333, 0.2651], ["H", 1.0, 0.3333, 0.2651], ["O", 0.5513, 0.6984, 0.7513], ["Ti", 0.0036, 0.3239, 0.9349], ["O", 0.8334, 0.4915, 0.7008], ["N", 0.2334, 0.5236, 0.7559], ["Al", 0.4537, 0.6942, 0.8768], ["Ti", 0.0715, 0.9155, 0.7504], ["O", 0.6604, 0.1681, 0.7035], ["N", 0.6739, 0.4628, 0.7566], ["N", 0.3693, 0.0101, 0.7077], ["O", 0.1945, 0.8392, 0.6596], ["N", 0.3363, 0.1739, 0.956], ["Ti", 0.6416, 0.2905, 0.8826], ["O", 0.8635, 0.8612, 0.9122], ["Ti", 0.1898, 0.5133, 0.6863], ["Ti", 0.6929, 0.1609, 0.7796], ["N", 0.1917, 0.1056, 0.7173], ["O", 0.4384, 0.4464, 0.6542], ["O", 0.795, 0.7177, 0.8493], ["Ti", 0.6712, 0.1404, 0.935], ["N", 0.1536, 0.332, 0.9566], ["Ti", 0.3618, 0.6886, 0.7358], ["O", 0.2034, 0.2835, 0.8561], ["N", 0.5956, 0.8389, 0.8569], ["O", 0.3306, 0.6744, 0.6557], ["O", 0.4074, 0.8585, 0.7568], ["Ti", 0.5137, 0.1721, 0.6772], ["O", 0.6507, 0.4483, 0.9118], ["Ti", 0.0237, 0.2279, 0.8674], ["Al", 0.9139, 0.107, 0.7438], ["Ti", 0.6906, 0.9993, 0.8373], ["Ti", 0.8885, 0.6461, 0.8714], ["O", 0.3269, 0.1343, 0.6589], ["O", 0.2624, 0.0232, 0.7672], ["N", 0.0133, 0.1877, 0.9084], ["O", 0.0331, 0.0026, 0.6618], ["N", 0.1398, 0.5152, 0.9121], ["O", 0.5016, 0.1531, 0.9108], ["Ti", 0.557, 0.5372, 0.7688], ["Ti", 0.3669, 0.1559, 0.7345], ["Ti", 0.3869, 0.375, 0.8704], ["N", 0.2305, 0.3546, 0.7047], ["N", 0.8356, 0.1718, 0.9571], ["O", 0.7827, 0.308, 0.9134], ["Ti", 0.3865, 0.9651, 0.7865], ["Ti", 0.4857, 0.3483, 0.938], ["Al", 0.8414, 0.3689, 0.8355], ["N", 0.0281, 0.8238, 0.7087], ["N", 0.2233, 0.6818, 0.7064], ["O", 0.8775, 0.0878, 0.8482], ["O", 0.4959, 0.5671, 0.8619], ["O", 0.9467, 0.4954, 0.756], ["N", 0.7252, 0.0495, 0.7534], ["O", 0.6981, 0.2073, 0.853], ["O", 0.4396, 0.6527, 0.9137], ["Ti", 0.4295, 0.4279, 0.6922], ["Ti", 0.8944, 0.8384, 0.684], ["N", 0.054, 0.6828, 0.8548], ["O", 0.7958, 0.458, 0.8646], ["Ti", 0.3533, 0.8236, 0.6789], ["N", 0.8835, 0.6953, 0.6607], ["N", 0.9274, 0.1374, 0.7037], ["O", 0.6292, 0.3078, 0.654], ["O", 0.8548, 0.2885, 0.7998], ["Ti", 0.3382, 0.0117, 0.9307], ["Ti", 0.0415, 0.4362, 0.7762], ["O", 0.1218, 0.3088, 0.655], ["Ti", 0.7441, 0.8454, 0.7672], ["Ti", 0.0938, 0.1863, 0.6855], ["Ti", 0.6418, 0.7087, 0.8346], ["Ti", 0.1779, 0.6758, 0.9375], ["O", 0.0401, 0.2625, 0.7622], ["O", 0.7657, 0.702, 0.7763], ["O", 0.1775, 0.0105, 0.9146], ["O", 0.3877, 0.3617, 0.7566], ["O", 0.4941, 0.0258, 0.9583], ["O", 0.0202, 0.4089, 0.703], ["Ti", 0.1026, 0.7129, 0.8135], ["Ti", 0.1549, 0.1544, 0.9342], ["O", 0.7713, 0.8326, 0.7156], ["Ti", 0.9726, 0.8284, 0.9364], ["O", 0.6162, 0.5688, 0.7025], ["O", 0.0438, 0.545, 0.6571], ["O", 0.7017, 0.8678, 0.96], ["O", 0.4856, 0.9992, 0.6562], ["Ti", 0.8468, 0.5743, 0.7754], ["N", 0.348, 0.3572, 0.9116], ["N", 0.2762, 0.8593, 0.8141], ["O", 0.2914, 0.8303, 0.9157], ["O", 0.6565, 0.3542, 0.9611], ["O", 0.689, 0.0185, 0.9127], ["O", 0.6867, 0.8047, 0.6607], ["O", 0.9964, 0.3818, 0.8555], ["O", 0.1487, 0.8242, 0.9588], ["Ti", 0.6043, 0.7423, 0.697], ["O", 0.8326, 0.2197, 0.6541], ["O", 0.7081, 0.8759, 0.8068], ["O", 0.5366, 0.1432, 0.7589], ["N", 0.9425, 0.9687, 0.7592], ["O", 0.4048, 0.5914, 0.7028], ["O", 0.0279, 0.7616, 0.7772], ["Ti", 0.2066, 0.9854, 0.6876], ["O", 0.9796, 0.5013, 0.9576], ["Ti", 0.8202, 0.9853, 0.9339], ["Ti", 0.8538, 0.2543, 0.6913], ["Ti", 0.8105, 0.508, 0.9386], ["O", 0.1188, 0.5572, 0.8061], ["O", 0.5431, 0.5628, 0.8068], ["Ti", 0.9885, 0.6363, 0.6851], ["Ti", 0.1217, 0.563, 0.872], ["O", 0.4938, 0.2997, 0.8632], ["O", 0.8529, 0.5147, 0.8111], ["O", 0.2924, 0.6386, 0.8599], ["O", 0.5771, 0.0359, 0.8068], ["O", 0.468, 0.4845, 0.9601], ["O", 0.2938, 0.6421, 0.9611], ["Al", 0.6724, 0.4514, 0.7164], ["Ti", 0.3284, 0.5031, 0.9344], ["N", 0.0056, 0.0079, 0.9572], ["Ti", 0.2232, 0.3573, 0.7461], ["Ti", 0.5529, 0.0072, 0.7283], ["N", 0.5137, 0.8554, 0.7046], ["N", 0.496, 0.2983, 0.7064], ["O", 0.9533, 0.6604, 0.9109], ["N", 0.8379, 0.6661, 0.9586]]}, "structure_after_r2scan": {"lattice_angstrom": [[9.567, 5.524, 0.0], [-9.567, 5.524, 0.0], [0.0, 0.0, 45.452]], "sites_fractional": [["Ga", 0.0057, 0.502, 0.6169], ["Ga", 0.1731, 0.8324, 0.6183], ["Ga", 0.0069, 0.9995, 0.6188], ["Ga", 0.167, 0.333, 0.6162], ["Ga", 0.3356, 0.6654, 0.6153], ["Ga", 0.337, 0.1636, 0.6179], ["Ga", 0.4988, 0.4943, 0.6163], ["Ga", 0.6701, 0.8277, 0.6199], ["Ga", 0.5041, 0.9995, 0.6159], ["Ga", 0.6683, 0.3312, 0.6147], ["Ga", 0.8385, 0.6649, 0.6203], ["Ga", 0.837, 0.1713, 0.6161], ["N", 0.171, 0.6689, 0.6022], ["N", 0.3355, 0.9982, 0.6027], ["N", 0.17, 0.1655, 0.6041], ["N", 0.3341, 0.4985, 0.6024], ["N", 0.5075, 0.8321, 0.6037], ["N", 0.4991, 0.3292, 0.6022], ["N", 0.6703, 0.6625, 0.6046], ["N", 0.8374, 0.9991, 0.6059], ["N", 0.6691, 0.1644, 0.6016], ["N", 0.8369, 0.5005, 0.6037], ["N", 0.0048, 0.8333, 0.6045], ["N", 0.0033, 0.336, 0.6019], ["Ga", 0.167, 0.6675, 0.5598], ["Ga", 0.3331, 0.9996, 0.5602], ["Ga", 0.1672, 0.1662, 0.5606], ["Ga", 0.3332, 0.4997, 0.5598], ["Ga", 0.5017, 0.8334, 0.5604], ["Ga", 0.4991, 0.3324, 0.5598], ["Ga", 0.6677, 0.6662, 0.561], ["Ga", 0.8338, 0.9995, 0.5612], ["Ga", 0.6667, 0.1662, 0.5594], ["Ga", 0.8343, 0.501, 0.5605], ["Ga", 0.0008, 0.8332, 0.561], ["Ga", 0.0005, 0.3343, 0.5597], ["N", 0.0, 0.5, 0.5461], ["N", 0.1667, 0.8333, 0.5461], ["N", 0.0, 0.0, 0.5461], ["N", 0.1667, 0.3333, 0.5461], ["N", 0.3333, 0.6667, 0.5461], ["N", 0.3333, 0.1667, 0.5461], ["N", 0.5, 0.5, 0.5461], ["N", 0.6667, 0.8333, 0.5461], ["N", 0.5, 0.0, 0.5461], ["N", 0.6667, 0.3333, 0.5461], ["N", 0.8333, 0.6667, 0.5461], ["N", 0.8333, 0.1667, 0.5461], ["Ga", 0.0, 0.5, 0.503], ["Ga", 0.1667, 0.8333, 0.503], ["Ga", 0.0, 0.0, 0.503], ["Ga", 0.1667, 0.3333, 0.503], ["Ga", 0.3333, 0.6667, 0.503], ["Ga", 0.3333, 0.1667, 0.503], ["Ga", 0.5, 0.5, 0.503], ["Ga", 0.6667, 0.8333, 0.503], ["Ga", 0.5, 0.0, 0.503], ["Ga", 0.6667, 0.3333, 0.503], ["Ga", 0.8333, 0.6667, 0.503], ["Ga", 0.8333, 0.1667, 0.503], ["N", 0.1667, 0.6667, 0.4889], ["N", 0.3333, 1.0, 0.4889], ["N", 0.1667, 0.1667, 0.4889], ["N", 0.3333, 0.5, 0.4889], ["N", 0.5, 0.8333, 0.4889], ["N", 0.5, 0.3333, 0.4889], ["N", 0.6667, 0.6667, 0.4889], ["N", 0.8333, 1.0, 0.4889], ["N", 0.6667, 0.1667, 0.4889], ["N", 0.8333, 0.5, 0.4889], ["N", 0.0, 0.8333, 0.4889], ["N", 1.0, 0.3333, 0.4889], ["Ga", 0.1667, 0.6667, 0.4459], ["Ga", 0.3333, 1.0, 0.4459], ["Ga", 0.1667, 0.1667, 0.4459], ["Ga", 0.3333, 0.5, 0.4459], ["Ga", 0.5, 0.8333, 0.4459], ["Ga", 0.5, 0.3333, 0.4459], ["Ga", 0.6667, 0.6667, 0.4459], ["Ga", 0.8333, 1.0, 0.4459], ["Ga", 0.6667, 0.1667, 0.4459], ["Ga", 0.8333, 0.5, 0.4459], ["Ga", 0.0, 0.8333, 0.4459], ["Ga", 1.0, 0.3333, 0.4459], ["N", 0.0, 0.5, 0.4318], ["N", 0.1667, 0.8333, 0.4318], ["N", 0.0, 0.0, 0.4318], ["N", 0.1667, 0.3333, 0.4318], ["N", 0.3333, 0.6667, 0.4318], ["N", 0.3333, 0.1667, 0.4318], ["N", 0.5, 0.5, 0.4318], ["N", 0.6667, 0.8333, 0.4318], ["N", 0.5, 0.0, 0.4318], ["N", 0.6667, 0.3333, 0.4318], ["N", 0.8333, 0.6667, 0.4318], ["N", 0.8333, 0.1667, 0.4318], ["Ga", 0.0, 0.5, 0.3887], ["Ga", 0.1667, 0.8333, 0.3887], ["Ga", 0.0, 0.0, 0.3887], ["Ga", 0.1667, 0.3333, 0.3887], ["Ga", 0.3333, 0.6667, 0.3887], ["Ga", 0.3333, 0.1667, 0.3887], ["Ga", 0.5, 0.5, 0.3887], ["Ga", 0.6667, 0.8333, 0.3887], ["Ga", 0.5, 0.0, 0.3887], ["Ga", 0.6667, 0.3333, 0.3887], ["Ga", 0.8333, 0.6667, 0.3887], ["Ga", 0.8333, 0.1667, 0.3887], ["N", 0.1667, 0.6667, 0.3747], ["N", 0.3333, 1.0, 0.3747], ["N", 0.1667, 0.1667, 0.3747], ["N", 0.3333, 0.5, 0.3747], ["N", 0.5, 0.8333, 0.3747], ["N", 0.5, 0.3333, 0.3747], ["N", 0.6667, 0.6667, 0.3747], ["N", 0.8333, 1.0, 0.3747], ["N", 0.6667, 0.1667, 0.3747], ["N", 0.8333, 0.5, 0.3747], ["N", 0.0, 0.8333, 0.3747], ["N", 1.0, 0.3333, 0.3747], ["H", 0.3333, 1.0, 0.3522], ["H", 0.1667, 0.1667, 0.3522], ["H", 0.3333, 0.5, 0.3522], ["H", 0.5, 0.8333, 0.3522], ["H", 0.6667, 0.6667, 0.3522], ["H", 0.6667, 0.1667, 0.3522], ["H", 0.8333, 0.5, 0.3522], ["H", 0.0, 0.8333, 0.3522], ["H", 1.0, 0.3333, 0.3522], ["Ga", 0.9933, 0.5002, 0.9996], ["Ga", 0.1609, 0.8336, 0.0003], ["Ga", 0.9979, 0.0031, 0.9995], ["Ga", 0.1624, 0.3336, 0.9985], ["Ga", 0.3277, 0.6657, 0.0013], ["Ga", 0.3294, 0.1666, 0.9988], ["Ga", 0.4964, 0.4991, 0.0013], ["Ga", 0.6677, 0.8372, 0.9999], ["Ga", 0.4956, 0.0018, 0.9993], ["Ga", 0.6629, 0.3351, 0.0018], ["Ga", 0.8309, 0.6689, 0.0001], ["Ga", 0.8321, 0.1678, 0.9989], ["N", 0.1611, 0.6666, 0.0141], ["N", 0.3292, 0.9999, 0.0138], ["N", 0.1651, 0.1694, 0.0139], ["N", 0.3297, 0.4998, 0.0141], ["N", 0.4972, 0.8344, 0.0129], ["N", 0.4949, 0.3324, 0.0147], ["N", 0.6627, 0.6674, 0.0137], ["N", 0.8327, 0.0033, 0.0146], ["N", 0.6641, 0.167, 0.0137], ["N", 0.8301, 0.5016, 0.0149], ["N", 0.9969, 0.8361, 0.0145], ["N", 0.9976, 0.3358, 0.0136], ["Ga", 0.1653, 0.6665, 0.0571], ["Ga", 0.3329, 0.0003, 0.0567], ["Ga", 0.1666, 0.1671, 0.0566], ["Ga", 0.3323, 0.4992, 0.0571], ["Ga", 0.5, 0.8339, 0.0566], ["Ga", 0.4988, 0.3326, 0.0573], ["Ga", 0.6665, 0.667, 0.0569], ["Ga", 0.834, 0.001, 0.057], ["Ga", 0.6668, 0.1665, 0.0568], ["Ga", 0.8335, 0.5005, 0.0573], ["Ga", 0.9998, 0.8341, 0.057], ["Ga", 0.9998, 0.3336, 0.0566], ["N", 0.0, 0.5, 0.0712], ["N", 0.1667, 0.8333, 0.0712], ["N", 0.0, 0.0, 0.0712], ["N", 0.1667, 0.3333, 0.0712], ["N", 0.3333, 0.6667, 0.0712], ["N", 0.3333, 0.1667, 0.0712], ["N", 0.5, 0.5, 0.0712], ["N", 0.6667, 0.8333, 0.0712], ["N", 0.5, 0.0, 0.0712], ["N", 0.6667, 0.3333, 0.0712], ["N", 0.8333, 0.6667, 0.0712], ["N", 0.8333, 0.1667, 0.0712], ["Ga", 0.0, 0.5, 0.1143], ["Ga", 0.1667, 0.8333, 0.1143], ["Ga", 0.0, 0.0, 0.1143], ["Ga", 0.1667, 0.3333, 0.1143], ["Ga", 0.3333, 0.6667, 0.1143], ["Ga", 0.3333, 0.1667, 0.1143], ["Ga", 0.5, 0.5, 0.1143], ["Ga", 0.6667, 0.8333, 0.1143], ["Ga", 0.5, 0.0, 0.1143], ["Ga", 0.6667, 0.3333, 0.1143], ["Ga", 0.8333, 0.6667, 0.1143], ["Ga", 0.8333, 0.1667, 0.1143], ["N", 0.1667, 0.6667, 0.1284], ["N", 0.3333, 1.0, 0.1284], ["N", 0.1667, 0.1667, 0.1284], ["N", 0.3333, 0.5, 0.1284], ["N", 0.5, 0.8333, 0.1284], ["N", 0.5, 0.3333, 0.1284], ["N", 0.6667, 0.6667, 0.1284], ["N", 0.8333, 1.0, 0.1284], ["N", 0.6667, 0.1667, 0.1284], ["N", 0.8333, 0.5, 0.1284], ["N", 0.0, 0.8333, 0.1284], ["N", 1.0, 0.3333, 0.1284], ["Ga", 0.1667, 0.6667, 0.1714], ["Ga", 0.3333, 1.0, 0.1714], ["Ga", 0.1667, 0.1667, 0.1714], ["Ga", 0.3333, 0.5, 0.1714], ["Ga", 0.5, 0.8333, 0.1714], ["Ga", 0.5, 0.3333, 0.1714], ["Ga", 0.6667, 0.6667, 0.1714], ["Ga", 0.8333, 1.0, 0.1714], ["Ga", 0.6667, 0.1667, 0.1714], ["Ga", 0.8333, 0.5, 0.1714], ["Ga", 0.0, 0.8333, 0.1714], ["Ga", 1.0, 0.3333, 0.1714], ["N", 0.0, 0.5, 0.1855], ["N", 0.1667, 0.8333, 0.1855], ["N", 0.0, 0.0, 0.1855], ["N", 0.1667, 0.3333, 0.1855], ["N", 0.3333, 0.6667, 0.1855], ["N", 0.3333, 0.1667, 0.1855], ["N", 0.5, 0.5, 0.1855], ["N", 0.6667, 0.8333, 0.1855], ["N", 0.5, 0.0, 0.1855], ["N", 0.6667, 0.3333, 0.1855], ["N", 0.8333, 0.6667, 0.1855], ["N", 0.8333, 0.1667, 0.1855], ["Ga", 0.0, 0.5, 0.2286], ["Ga", 0.1667, 0.8333, 0.2286], ["Ga", 0.0, 0.0, 0.2286], ["Ga", 0.1667, 0.3333, 0.2286], ["Ga", 0.3333, 0.6667, 0.2286], ["Ga", 0.3333, 0.1667, 0.2286], ["Ga", 0.5, 0.5, 0.2286], ["Ga", 0.6667, 0.8333, 0.2286], ["Ga", 0.5, 0.0, 0.2286], ["Ga", 0.6667, 0.3333, 0.2286], ["Ga", 0.8333, 0.6667, 0.2286], ["Ga", 0.8333, 0.1667, 0.2286], ["N", 0.1667, 0.6667, 0.2426], ["N", 0.3333, 1.0, 0.2426], ["N", 0.1667, 0.1667, 0.2426], ["N", 0.3333, 0.5, 0.2426], ["N", 0.5, 0.8333, 0.2426], ["N", 0.5, 0.3333, 0.2426], ["N", 0.6667, 0.6667, 0.2426], ["N", 0.8333, 1.0, 0.2426], ["N", 0.6667, 0.1667, 0.2426], ["N", 0.8333, 0.5, 0.2426], ["N", 0.0, 0.8333, 0.2426], ["N", 1.0, 0.3333, 0.2426], ["H", 0.3333, 1.0, 0.2651], ["H", 0.1667, 0.1667, 0.2651], ["H", 0.3333, 0.5, 0.2651], ["H", 0.5, 0.8333, 0.2651], ["H", 0.6667, 0.6667, 0.2651], ["H", 0.6667, 0.1667, 0.2651], ["H", 0.8333, 0.5, 0.2651], ["H", 0.0, 0.8333, 0.2651], ["H", 1.0, 0.3333, 0.2651], ["O", 0.5553, 0.6958, 0.7513], ["Ti", 0.0045, 0.3223, 0.9339], ["O", 0.8332, 0.4711, 0.7004], ["N", 0.2456, 0.5203, 0.7574], ["Al", 0.4531, 0.6809, 0.8764], ["Ti", 0.0768, 0.9123, 0.7502], ["O", 0.6664, 0.1644, 0.7033], ["N", 0.6818, 0.4499, 0.7571], ["N", 0.3734, 0.0054, 0.7076], ["O", 0.1966, 0.8348, 0.66], ["N", 0.3285, 0.1663, 0.9566], ["Ti", 0.6439, 0.2922, 0.882], ["O", 0.8625, 0.8637, 0.912], ["Ti", 0.2035, 0.5069, 0.6866], ["Ti", 0.6962, 0.1609, 0.7801], ["N", 0.1946, 0.1015, 0.7171], ["O", 0.455, 0.4536, 0.6552], ["O", 0.7962, 0.7131, 0.8482], ["Ti", 0.6693, 0.1383, 0.9351], ["N", 0.1551, 0.33, 0.9561], ["Ti", 0.3689, 0.6884, 0.7368], ["O", 0.1969, 0.2731, 0.8557], ["N", 0.5953, 0.8222, 0.8556], ["O", 0.3315, 0.6682, 0.6559], ["O", 0.4128, 0.8569, 0.7572], ["Ti", 0.5214, 0.168, 0.6771], ["O", 0.6506, 0.4475, 0.9117], ["Ti", 0.018, 0.221, 0.8667], ["Al", 0.9196, 0.1089, 0.7446], ["Ti", 0.6918, 0.9751, 0.8338], ["Ti", 0.8918, 0.6477, 0.8711], ["O", 0.3312, 0.133, 0.659], ["O", 0.2675, 0.02, 0.7668], ["N", 0.0109, 0.1898, 0.9079], ["O", 0.031, 0.0009, 0.662], ["N", 0.1233, 0.5123, 0.9117], ["O", 0.4954, 0.1602, 0.9132], ["Ti", 0.5665, 0.5304, 0.7665], ["Ti", 0.3687, 0.1569, 0.7354], ["Ti", 0.3789, 0.3627, 0.8703], ["N", 0.2377, 0.3532, 0.7055], ["N", 0.8338, 0.1703, 0.9569], ["O", 0.7756, 0.2994, 0.9125], ["Ti", 0.391, 0.9627, 0.7869], ["Ti", 0.4885, 0.3331, 0.9361], ["Al", 0.8422, 0.3686, 0.8351], ["N", 0.0297, 0.818, 0.7089], ["N", 0.2358, 0.681, 0.7072], ["O", 0.8731, 0.0789, 0.8474], ["O", 0.492, 0.5535, 0.8606], ["O", 0.9621, 0.4996, 0.7558], ["N", 0.7315, 0.0512, 0.7541], ["O", 0.6948, 0.2158, 0.8519], ["O", 0.4381, 0.6402, 0.9132], ["Ti", 0.4377, 0.4242, 0.693], ["Ti", 0.9006, 0.8365, 0.6852], ["N", 0.0577, 0.6846, 0.855], ["O", 0.7994, 0.4598, 0.8648], ["Ti", 0.3561, 0.8185, 0.6796], ["N", 0.8799, 0.6878, 0.6616], ["N", 0.937, 0.1458, 0.7047], ["O", 0.6351, 0.3039, 0.6539], ["O", 0.8586, 0.2901, 0.7996], ["Ti", 0.334, 0.0035, 0.9316], ["Ti", 0.0516, 0.4378, 0.777], ["O", 0.1377, 0.3218, 0.6561], ["Ti", 0.7489, 0.8375, 0.7643], ["Ti", 0.0975, 0.1854, 0.6858], ["Ti", 0.6377, 0.6903, 0.8335], ["Ti", 0.1779, 0.672, 0.9374], ["O", 0.0465, 0.2611, 0.7635], ["O", 0.7716, 0.6944, 0.7727], ["O", 0.1681, 0.9999, 0.9157], ["O", 0.3923, 0.3493, 0.7556], ["O", 0.4917, 0.0226, 0.9586], ["O", 0.0339, 0.4142, 0.7034], ["Ti", 0.1068, 0.7138, 0.8137], ["Ti", 0.1586, 0.152, 0.9349], ["O", 0.774, 0.8313, 0.7157], ["Ti", 0.9762, 0.836, 0.9352], ["O", 0.6194, 0.5624, 0.7067], ["O", 0.0379, 0.5403, 0.6565], ["O", 0.6987, 0.8646, 0.9603], ["O", 0.4917, 0.9967, 0.6562], ["Ti", 0.8554, 0.5705, 0.7747], ["N", 0.3456, 0.3467, 0.9121], ["N", 0.2816, 0.8592, 0.8148], ["O", 0.2922, 0.8283, 0.9157], ["O", 0.6574, 0.3552, 0.9613], ["O", 0.6836, 0.0136, 0.9132], ["O", 0.6842, 0.7996, 0.6605], ["O", 0.994, 0.3763, 0.8549], ["O", 0.1551, 0.8251, 0.9591], ["Ti", 0.605, 0.7402, 0.697], ["O", 0.8437, 0.2199, 0.6547], ["O", 0.7089, 0.8574, 0.8053], ["O", 0.5403, 0.1399, 0.7591], ["N", 0.9483, 0.967, 0.7585], ["O", 0.411, 0.5879, 0.7032], ["O", 0.0335, 0.7613, 0.7773], ["Ti", 0.2159, 0.9852, 0.6871], ["O", 0.9769, 0.5013, 0.958], ["Ti", 0.8146, 0.9825, 0.934], ["Ti", 0.8622, 0.2651, 0.6914], ["Ti", 0.8133, 0.5142, 0.9389], ["O", 0.1252, 0.5592, 0.8069], ["O", 0.5493, 0.5472, 0.8046], ["Ti", 0.985, 0.6263, 0.6842], ["Ti", 0.1196, 0.558, 0.8715], ["O", 0.4849, 0.2884, 0.8635], ["O", 0.8605, 0.5176, 0.8112], ["O", 0.2918, 0.6306, 0.8606], ["O", 0.5819, 0.0286, 0.8068], ["O", 0.4715, 0.4759, 0.9599], ["O", 0.2927, 0.6352, 0.9608], ["Al", 0.6774, 0.4414, 0.7167], ["Ti", 0.3391, 0.4949, 0.9363], ["N", 0.0038, 0.0074, 0.9574], ["Ti", 0.2289, 0.3531, 0.747], ["Ti", 0.5593, 0.0076, 0.7286], ["N", 0.52, 0.8539, 0.7052], ["N", 0.5011, 0.292, 0.7064], ["O", 0.9492, 0.6609, 0.9108], ["N", 0.8422, 0.6703, 0.9588]]}, "definitions": "The barrier for holes is the channel's valence edge less the insulator's, and that for electrons is the insulator's conduction edge less the channel's. By our own rule, the glass's valence edge passes over one filled level for every 20 anions, which in oxides usually puts it 0.2 to 0.7 eV under the highest, and with nitrogen can put it further. Its conduction edge passes over up to as many empty levels that are spread over fewer than ten atoms.", "run_times": ["r²SCAN and HSE06 on the channel's crystal (4 atoms): 11 s on 16 vCPUs (Intel Xeon).", "melt, quench and vibrations of the glass with PET-MAD, 6 runs (108 atoms): 963 to 1,600 s each on 4 vCPUs (AMD EPYC, Intel Xeon).", "r²SCAN relaxation of the glass in the DFT code, 6 runs (108 atoms): 218 to 569 s each on 16 vCPUs (Intel Xeon).", "levels of the glass in the DFT code, once with HSE06 and twice with dielectric-dependent PBE0, 6 runs (108 atoms): 482 to 728 s each on 16 vCPUs (Intel Xeon).", "melt and quench of the insulator on the channel with PET-MAD, 10 runs (292 atoms): 790 to 1,456 s each on 16 vCPUs (AMD EPYC, Intel Xeon).", "r²SCAN relaxation of the stack in the DFT code, 10 runs (382 atoms): 451 to 1,203 s each on 16 vCPUs (Intel Xeon)."]}